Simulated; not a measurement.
{"material": "amorphous SiO₂/largely crystalline HfO₂ with an oxide layer of 50% La and 50% Li", "family": "dipole layers between amorphous silica and largely crystalline hafnia", "design": {"dopant": "La", "codopant": "Li", "share": 50}, "added_cations_1e14_per_cm2": {"La": 3.63, "Li": 3.63}, "method": "Learned potentials made this structure. NEP89 quenched the two films, and PET-MAD relaxed them, and then, with every mass set to 25 u, melted the middle of the stack at 5000 K, held it at 3200 K for 4.5 ps, cooled it to 1400 K in 9 ps and then to 100 K, and relaxed it. r²SCAN at 500 eV (PAW, Γ point, dipole correction) then relaxed it for up to 12 steps, towards 0.12 eV/Å. Atoms tagged 0 stayed where the potentials put them, and those tagged 2 moved as one body. The undoped stacks' and crystalline oxides' values were calculated beforehand in the DFT code, with the same PAW files. A threshold shift is the vacuum step of a blank, which is the same stack with a layer of HfO₂, less this stack's.", "check_against_measurements": "This method missed its check: for six elements, differences between mean shifts were 0.32 V off, where 0.25 was allowed and predicting no change gives 0.44. That supports a large change's direction, and not its size. The other quantities are unchecked. No measured shift was compared for Li.", "limits": "There is no silicon channel, gate metal or fixed charge, and the layer was put at the interface by hand. The potentials have no explicit long-range electrostatics. PET-MAD's energies favour large dipoles more than r²SCAN's do, so it probably exaggerates differences between layers. The slab's free faces can set its gap. The melt's height is fixed by an assumed volume for each oxide, which the added thickness mostly repeats.", "note": "This is one small glass. Its step scatters from glass to glass by 0.6 to 1.2 V, depending on the layer, so only the mean of many is a prediction. A state's shares are as the DFT code divides it among the atoms, and another division would give other shares.", "zero_of_the_shifts": "The blank only adds HfO₂ to HfO₂, which should shift nothing, yet its vacuum step lies 0.26 ± 0.05 V from that of the stack with no layer, for an unknown cause. So the zero of these shifts is unsure by about that much, and those from the blank were mostly more negative than the measured ones.", "threshold_shift_of_all_cells_V": {"mean": -0.989, "standard_error": 0.079, "cells": 128, "mean_from_the_stack_with_no_layer": -0.724}, "r2SCAN": {"vacuum_step_hafnia_less_silica_eV": -0.519, "slab_gap_eV": 4.432, "highest_filled_state_shares": {"Si": 0.0, "O": 0.95, "Hf": 0.05, "La": 0.01, "Li": 0.0}, "lowest_empty_state_shares": {"Si": 0.05, "O": 0.53, "Hf": 0.3, "La": 0.1, "Li": 0.03}, "threshold_shift_V": -1.024, "largest_force_left_eV_per_angstrom": 0.626, "dopants": {"La": {"effective_coordination_number": 5.73, "oxygen_bond_angstrom": 2.447, "share_of_its_oxygens_on_Si": 0.35, "share_of_its_oxygens_on_Hf": 0.75}, "Li": {"effective_coordination_number": 3.02, "oxygen_bond_angstrom": 1.959, "share_of_its_oxygens_on_Si": 0.46, "share_of_its_oxygens_on_Hf": 0.62}}, "Si_O_Si_bridges": 44, "oxygens_on_one_Si": 8, "O_O_bonds": 0}, "structure_from_the_learned_potentials": {"cell_angstrom": [10.5, 10.5, 28.0], "elements": "Si O Si Si Si O O O O Si O O Si O O O O O Si O O Si O O Si Si O Si O Si O O O O Si O O Si O Si O O O Si Si O Si Si Si O Si O O O Si O O O O O O O O Si O O O O O Si O O Hf O Hf O O O O O O Hf O O O Hf Hf O Hf O O Hf Hf Hf O O Hf O Hf O O Hf Hf Hf O Hf O O O Hf O O Hf Hf Hf O O O O O O Hf O O Hf O O O O O O O O O O Hf O O Hf Hf O O O O La O O Li Li O O O O La Li O O Li La La", "tags": "0000100111000100000111001101100111011011100001101100001110011011110010002212121222122121222221112111211221222211221221211221112222211111121111111111111111111111", "positions_angstrom": [[8.664, 9.329, 6.104], [10.185, 8.838, 6.043], [7.684, 6.596, 5.957], [7.259, 2.282, 8.383], [8.006, 8.506, 11.474], [2.057, 10.131, 6.025], [5.978, 1.662, 7.589], [2.67, 5.319, 11.467], [6.545, 8.305, 12.121], [2.757, 2.355, 8.978], [9.453, 3.037, 5.11], [3.985, 9.291, 7.5], [4.941, 5.082, 6.13], [8.341, 10.09, 11.544], [10.035, 4.465, 7.359], [1.264, 8.725, 8.088], [8.048, 9.364, 7.624], [1.68, 3.224, 8.156], [7.469, 8.053, 8.423], [1.774, 9.021, 14.579], [4.21, 7.344, 11.989], [1.287, 10.46, 13.961], [6.226, 5.941, 5.614], [8.746, 0.332, 5.493], [5.208, 4.388, 9.116], [4.225, 5.718, 11.805], [8.416, 2.32, 7.267], [8.825, 0.933, 10.7], [4.084, 3.221, 9.279], [5.539, 1.998, 6.043], [4.389, 0.881, 5.773], [0.172, 5.556, 12.205], [1.056, 7.295, 10.452], [7.773, 1.26, 9.521], [3.386, 0.126, 6.814], [10.325, 0.607, 10.144], [0.588, 4.847, 9.824], [2.026, 5.938, 5.977], [8.771, 2.056, 11.807], [4.993, 8.766, 11.784], [6.696, 3.687, 9.006], [6.88, 1.986, 5.12], [7.811, 8.13, 5.355], [4.512, 8.522, 8.801], [0.859, 4.606, 8.273], [1.27, 0.267, 12.363], [1.317, 0.472, 10.786], [1.22, 8.806, 6.467], [1.195, 5.776, 11.001], [5.107, 5.295, 10.47], [9.922, 4.499, 5.73], [8.8, 5.603, 5.335], [1.813, 5.718, 7.578], [5.887, 7.891, 8.282], [9.307, 6.139, 12.874], [2.179, 1.802, 10.401], [4.922, 9.266, 10.215], [4.932, 5.23, 7.733], [3.539, 5.602, 5.512], [2.101, 9.673, 10.244], [0.422, 10.378, 17.114], [0.9, 5.006, 5.214], [3.31, 7.532, 9.219], [1.885, 8.273, 9.486], [8.031, 8.018, 9.934], [9.074, 7.725, 12.434], [4.967, 3.49, 5.819], [1.839, 7.519, 5.724], [9.678, 3.164, 14.093], [8.409, 1.913, 5.696], [7.998, 6.759, 7.571], [3.024, 1.074, 8.057], [6.049, 5.522, 21.364], [7.16, 3.772, 21.074], [4.286, 3.913, 18.806], [9.882, 0.27, 20.876], [3.338, 5.628, 18.509], [7.491, 2.023, 22.888], [6.895, 5.021, 15.439], [4.682, 2.02, 22.84], [9.881, 3.765, 20.872], [3.384, 0.269, 22.463], [3.208, 2.229, 18.592], [1.912, 0.269, 21.071], [7.162, 0.274, 21.074], [1.911, 8.998, 17.673], [0.797, 2.019, 21.353], [5.493, 3.786, 17.164], [0.799, 9.019, 21.356], [2.24, 9.02, 22.886], [2.239, 2.022, 22.879], [8.636, 3.77, 22.461], [0.798, 5.518, 21.354], [9.775, 3.923, 18.787], [8.726, 8.79, 18.39], [0.728, 7.408, 17.178], [6.049, 9.024, 21.362], [5.19, 2.171, 14.432], [9.814, 7.077, 18.699], [8.778, 6.45, 16.917], [4.633, 0.272, 20.88], [4.485, 7.366, 18.659], [8.98, 4.282, 15.449], [8.636, 0.272, 22.463], [7.493, 5.521, 22.89], [4.308, 0.377, 18.756], [9.934, 2.02, 22.832], [4.683, 5.521, 22.839], [1.911, 7.269, 21.072], [6.046, 2.023, 21.363], [5.607, 0.302, 17.075], [9.624, 6.119, 14.467], [3.385, 7.269, 22.464], [3.382, 3.769, 22.463], [9.836, 0.138, 18.741], [9.879, 7.268, 20.872], [4.682, 9.019, 22.836], [3.26, 9.054, 19.181], [2.24, 5.519, 22.885], [5.738, 2.008, 19.21], [3.156, 3.867, 15.839], [8.638, 7.27, 22.464], [7.492, 9.026, 22.89], [0.157, 2.033, 19.088], [7.09, 5.538, 17.6], [5.772, 5.528, 19.226], [4.631, 7.27, 20.879], [9.934, 5.518, 22.829], [4.631, 3.77, 20.881], [1.912, 3.771, 21.068], [9.934, 9.015, 22.832], [3.538, 7.965, 16.885], [0.57, 8.979, 19.293], [5.788, 9.172, 19.187], [7.772, 2.477, 15.682], [7.04, 9.267, 17.452], [0.593, 5.454, 19.178], [7.161, 7.273, 21.079], [6.778, 2.072, 17.345], [4.94, 3.947, 15.041], [10.459, 3.908, 16.842], [7.71, 9.392, 15.579], [7.986, 3.608, 17.928], [8.498, 5.614, 19.199], [8.285, 1.17, 13.941], [10.232, 0.062, 14.404], [8.09, 5.196, 12.555], [1.768, 5.733, 17.478], [6.652, 5.689, 13.544], [2.431, 0.985, 14.52], [3.043, 0.126, 17.096], [8.057, 0.674, 18.024], [4.538, 9.874, 12.85], [4.074, 9.617, 15.197], [9.332, 3.696, 12.295], [6.133, 7.376, 17.361], [4.798, 5.048, 13.183], [3.973, 1.35, 13.215], [1.79, 2.184, 16.54], [9.818, 8.302, 15.425]]}, "structure_after_r2SCAN": {"cell_angstrom": [10.5, 10.5, 28.0], "elements": "Si O Si Si Si O O O O Si O O Si O O O O O Si O O Si O O Si Si O Si O Si O O O O Si O O Si O Si O O O Si Si O Si Si Si O Si O O O Si O O O O O O O O Si O O O O O Si O O Hf O Hf O O O O O O Hf O O O Hf Hf O Hf O O Hf Hf Hf O O Hf O Hf O O Hf Hf Hf O Hf O O O Hf O O Hf Hf Hf O O O O O O Hf O O Hf O O O O O O O O O O Hf O O Hf Hf O O O O La O O Li Li O O O O La Li O O Li La La", "tags": "0000100111000100000111001101100111011011100001101100001110011011110010002212121222122121222221112111211221222211221221211221112222211111121111111111111111111111", "positions_angstrom": [[8.664, 9.329, 6.104], [10.185, 8.838, 6.043], [7.684, 6.596, 5.957], [7.259, 2.282, 8.383], [7.921, 8.627, 11.437], [2.057, 10.131, 6.025], [5.978, 1.662, 7.589], [2.619, 5.346, 11.434], [6.48, 8.26, 12.085], [2.757, 2.353, 8.984], [9.453, 3.037, 5.11], [3.985, 9.291, 7.5], [4.941, 5.082, 6.13], [8.153, 10.216, 11.537], [10.035, 4.465, 7.359], [1.264, 8.725, 8.088], [8.048, 9.364, 7.624], [1.68, 3.224, 8.156], [7.469, 8.053, 8.423], [1.339, 10.004, 14.958], [4.059, 7.482, 11.816], [0.828, 11.145, 13.902], [6.226, 5.941, 5.614], [8.746, 0.332, 5.493], [5.202, 4.39, 9.099], [4.164, 5.876, 11.656], [8.416, 2.32, 7.267], [8.771, 1.054, 10.784], [4.079, 3.223, 9.293], [5.539, 1.998, 6.043], [4.389, 0.881, 5.773], [0.116, 5.672, 12.237], [1.017, 7.335, 10.438], [7.771, 1.306, 9.537], [3.386, 0.126, 6.814], [10.27, 0.684, 10.241], [0.553, 4.872, 9.824], [2.026, 5.938, 5.977], [8.682, 2.245, 11.817], [4.938, 8.857, 11.75], [6.685, 3.694, 8.993], [6.88, 1.986, 5.12], [7.811, 8.13, 5.355], [4.512, 8.522, 8.801], [0.859, 4.606, 8.273], [1.283, 0.222, 12.369], [1.28, 0.494, 10.807], [1.22, 8.806, 6.467], [1.132, 5.826, 11.0], [5.063, 5.384, 10.374], [9.922, 4.499, 5.73], [8.8, 5.603, 5.335], [1.813, 5.718, 7.578], [5.887, 7.891, 8.282], [9.314, 6.381, 12.937], [2.17, 1.831, 10.431], [4.933, 9.338, 10.167], [4.932, 5.23, 7.733], [3.539, 5.602, 5.512], [2.065, 9.723, 10.214], [0.056, 11.581, 16.844], [0.9, 5.006, 5.214], [3.296, 7.549, 9.217], [1.88, 8.304, 9.492], [8.026, 8.068, 9.928], [9.058, 7.912, 12.366], [4.967, 3.49, 5.819], [1.839, 7.519, 5.724], [9.317, 3.374, 14.422], [8.409, 1.913, 5.696], [7.998, 6.759, 7.571], [3.024, 1.074, 8.057], [5.619, 6.635, 21.119], [6.731, 4.885, 20.829], [3.913, 4.984, 18.544], [9.452, 1.383, 20.631], [2.898, 6.641, 18.204], [7.062, 3.136, 22.643], [6.784, 6.104, 15.294], [4.253, 3.132, 22.595], [9.451, 4.878, 20.627], [2.955, 1.382, 22.218], [2.87, 3.287, 18.344], [1.483, 1.382, 20.826], [6.733, 1.387, 20.829], [1.492, 10.08, 17.192], [0.368, 3.132, 21.108], [5.184, 4.831, 16.945], [0.369, 10.132, 21.11], [1.811, 10.133, 22.64], [1.81, 3.135, 22.634], [8.207, 4.882, 22.216], [0.369, 6.631, 21.109], [9.469, 5.051, 18.536], [8.21, 10.041, 18.641], [0.195, 8.45, 16.942], [5.62, 10.136, 21.117], [4.64, 2.487, 13.984], [9.359, 8.317, 18.5], [8.021, 8.296, 16.839], [4.203, 1.385, 20.635], [3.984, 8.441, 18.382], [8.537, 4.888, 15.347], [8.206, 1.385, 22.218], [7.064, 6.633, 22.645], [3.875, 1.392, 18.481], [9.505, 3.133, 22.587], [4.254, 6.634, 22.593], [1.481, 8.382, 20.827], [5.617, 3.136, 21.118], [5.31, 1.301, 16.896], [9.598, 6.591, 14.515], [2.956, 8.381, 22.219], [2.953, 4.882, 22.218], [9.5, 1.247, 18.507], [9.45, 8.381, 20.627], [4.253, 10.132, 22.59], [2.798, 10.162, 18.835], [1.81, 6.632, 22.639], [5.394, 3.094, 19.004], [3.037, 4.399, 15.372], [8.209, 8.383, 22.218], [7.063, 10.139, 22.644], [-0.215, 3.149, 18.878], [6.642, 6.685, 17.278], [5.376, 6.598, 18.951], [4.202, 8.383, 20.634], [9.505, 6.63, 22.584], [4.202, 4.883, 20.635], [1.482, 4.884, 20.822], [9.505, 10.128, 22.586], [3.134, 9.012, 16.632], [0.196, 10.077, 18.981], [5.363, 10.21, 18.926], [6.745, 3.458, 15.286], [6.74, 10.139, 17.278], [0.161, 6.633, 18.983], [6.731, 8.386, 20.834], [6.419, 3.066, 17.284], [4.846, 4.312, 14.773], [10.223, 5.101, 16.65], [7.244, 10.406, 15.31], [7.811, 4.591, 17.387], [8.129, 6.647, 18.71], [7.627, 1.698, 13.945], [9.713, 0.58, 13.952], [8.084, 5.374, 12.828], [1.201, 6.779, 17.316], [6.496, 6.406, 13.393], [1.706, 1.975, 14.157], [2.712, 1.23, 16.766], [7.847, 1.744, 17.512], [4.543, 9.952, 12.81], [3.932, 10.817, 14.926], [9.301, 3.83, 12.496], [5.569, 8.414, 17.075], [4.855, 5.332, 13.005], [2.975, 2.492, 12.892], [1.322, 3.188, 16.247], [9.361, 8.984, 15.053]]}, "run_times": ["melt and quench of 2 cells with the learned potential PET-MAD, 64 runs (160 atoms): 3,018 to 5,734 s each on 4 vCPUs (AMD EPYC, Intel Xeon).", "r²SCAN relaxation, 128 runs (160 atoms): 147 to 932 s each on 16 vCPUs (AMD EPYC, Intel Xeon).", "HSE06 single point, 4 runs (160 atoms): 391 to 880 s each on 16 vCPUs (AMD EPYC, Intel Xeon)."]}